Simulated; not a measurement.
{"formula": "Rb4Ce3DyS8", "space_group": "R-3m", "property": "band gap", "method": {"name": "HSE06, without phonons or spin–orbit coupling", "program": "our DFT code", "known_error": "We have no test on such magnets, and in our tests on 44 magnetic insulators of 3d metals HSE06 missed the measured gap by 0.7 eV on average."}, "notes": ["Whether the gap is direct is left open, since the calculated cell is nearly 4 copies of a smaller one, whose bands it folds together.", "Real 4f levels can lie within the gap, and absorb light below it.", "The remaining notes are on the crystal's structure and ground state.", "Dy is calculated as trivalent, with its 4f electrons held in the core, so their moment and levels are left out. Its PAW file is pslibrary's, regenerated with an added f projector that was set by agreement with VASP.", "r²SCAN leaves the 4f electron of trivalent Ce at the Fermi level, which can make an insulator a metal. A partly filled 4f shell has several states in r²SCAN, and a calculation can end in one that is up to 0.1 eV per atom above the lowest.", "r²SCAN+rVV10 can choose the wrong magnetic order, or give one to a crystal that really has none."], "caution": "The crystal's structure or ground state is in some doubt; see the notes after the results.", "values": {"band_gap_eV": 2.93, "gap_type": null, "least_direct_gap_eV": null}, "structure": {"cell": {"a": 8.382, "c": 22.824}, "sites": [["Rb", "3a", 0, 0, 0], ["Rb", "9e", 0.5, 0, 0], ["Ce", "9d", 0.5, 0, 0.5], ["Dy", "3b", 0, 0, 0.5], ["S", "6c", 0, 0, 0.2334], ["S", "18h", 0.1618, 0.8382, 0.5657]], "relaxed_in": "r²SCAN+rVV10", "starting_structure": "a calculated one from the Alexandria database"}, "ground_state": {"method": "r²SCAN+rVV10", "program": "our DFT code", "energy_above_hull_meV_per_atom": 5, "band_gap_eV": 0.77, "magnetic_order_without_the_4f_moments_of_Dy": "ferrimagnetic", "kind_of_order_is_decided_in_this_method": false}, "notes_on_the_results": {"notes": ["The remaining notes are on the crystal's structure and ground state.", "The magnetic order is undecided, since the states that were compared may fill their orbitals differently."]}, "run_times": {"this_property": ["Our DFT code, HSE06 single point with band energies, with its SCF unconverged (16 atoms, 16 k-points, bands at 3 k-points, spin-polarised): 74 s on 16 vCPUs (Intel Xeon).", "Our DFT code, HSE06 single point with band energies (16 atoms, 16 k-points, bands at 3 k-points, spin-polarised): 13 min on 16 vCPUs (Intel Xeon).", "Together these used 3.8 vCPU-hours."]}}